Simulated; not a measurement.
{"formula": "Sr21In8Pb7", "space_group": "Fm-3m", "property": "magnetic ground state among collinear orders", "method": {"name": "r²SCAN", "program": "dft", "known_error": "On metals with no moment on V to Ni or in an f shell in our tests, it told rightly whether a magnet has a net moment or is an antiferromagnet in 4 of 7, gave moments to 7 of 18 that have no magnetic order, and made weak magnets' moments several times too large. Its competing phases and elements may have used any of our builds. Put on one zero, their energies agreed within 0.13 meV per atom in nine of ten, but about one magnetic run in fifty ended in another state."}, "notes": ["The moments are spins alone, and a site's is that within a sphere whose radius is about 0.4 of its atom's shortest bond.", "A label such as Sr1 counts that element's sites, in the structure's order.", "The values with spin–orbit coupling rest on a further run, with no atom moved and the spins started along c. All the others leave it out."], "caution": "Some of these results are doubtful; see the notes after them.", "structure": {"cell": {"a": 17.562}, "sites": [["Sr", "4a", 0, 0, 0], ["Sr", "32f", 0.1282, 0.1282, 0.1282], ["Sr", "48i", 0.5, 0.1581, 0.1581], ["In", "32f", 0.3105, 0.3105, 0.3105], ["Pb", "4b", 0.5, 0.5, 0.5], ["Pb", "24e", 0.2124, 0, 0]], "relaxed_in": "r²SCAN", "starting_structure": "a calculated one from the Materials Project"}, "values": {"magnetic_order": "ferromagnetic", "kind_of_order_is_decided_in_this_method": true, "net_moment_μB_per_formula_unit": 1.09, "magnetisation_T": 0.009, "site_moments_μB": {"Sr1": 0.03, "Pb1": 0.13, "Pb2": 0.05}, "spin_polarisation_at_fermi_level_percent": -29, "with_spin_orbit": {"net_spin_moment_μB_per_formula_unit": 0.0}, "without_it_on_the_same_k_points": {"net_spin_moment_μB_per_formula_unit": 1.04}, "list_of_orders": [{"order": "parallel spins", "energy_meV_per_magnetic_atom": -18.9}, {"order": "no moments", "energy_meV_per_magnetic_atom": 0}]}, "ground_state": {"method": "r²SCAN", "program": "dft", "energy_above_hull_meV_per_atom": 6}, "notes_on_the_results": {"notes": ["By their coarse meshes of k-points, the list's energies can be several meV off.", "The polarisation is averaged over about 0.1 eV, and is negative since it favours the minority spin.", "DFT often gives a metal weak moments that the real one lacks, so this one's may not be real.", "This is the lowest state found from four collinear starts. The list's distances and energies, per magnetic atom, are from rougher runs with fewer k-points, on the structure relaxed from parallel spins. With the full k-points, and relaxed only where that promised a gain, the best other state lies 11.8 meV per magnetic atom higher. Most of the moment lies outside the spheres of the atoms that count as magnetic, so these energies aren't couplings between those atoms' spins. The atoms that count as magnetic here are 1/7 of the Pb.", "The ground state's Fermi level lies less than 0.1 eV below a gap of about 0.7 eV, with 2 holes between them for every 36 atoms. The majority spin has a gap of 0.82 eV, with the Fermi level within 0.05 eV of its lower edge.", "Its states at the Fermi level have no value with spin–orbit coupling, since the ground state and the further runs with it and without it don't all have the same net moment, which may or may not be the coupling's doing.", "The moments vanish in a run with spin–orbit coupling, so the magnetic order that is given may exist only without it."]}}